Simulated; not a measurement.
{"formula": "Y2MgRhO6", "space_group": "R3", "property": "Bader charges", "method": {"name": "r²SCAN, with Bader's analysis of the density", "program": "our DFT code", "known_error": "In our tests on over 100 crystals, our DFT code's and VASP's mean charges of an element differed by 0.01 e in the median, and by about 0.3 e at most, in perchlorates, where our DFT code's match a calculation with all the electrons."}, "notes": ["Sites are numbered by element in the order of the structure's list, and are given only where an element's atoms differ by 0.05 e or more.", "A range is over the atoms of one site, which the magnetic order or its distortion makes unlike.", "A Bader charge is not an oxidation state: in a salt it's usually smaller, and in an alloy it also counts how the atoms share the space.", "Our own script averages the atoms' charges, and gives any maximum of the density on a bond between two like atoms of a non-metal or metalloid to those atoms.", "The remaining notes are on the crystal's structure and ground state.", "r²SCAN can choose the wrong magnetic order, or give one to a crystal that really has none."], "caution": "The crystal's structure or ground state is in some doubt; see the notes after the results.", "structure": {"cell": {"a": 5.472, "c": 13.603}, "sites": [["Y", "3a", 0, 0, 0], ["Y", "3a", 0, 0, 0.4973], ["Mg", "3a", 0, 0, 0.2258], ["Rh", "3a", 0, 0, 0.7194], ["O", "9b", 0.0691, 0.3427, 0.7951], ["O", "9b", 0.0729, 0.7189, 0.2966]], "relaxed_in": "r²SCAN", "starting_structure": "a calculated one from the Alexandria database"}, "values": {"mean_charges_e": {"Y": 2.24, "Mg": 1.75, "Rh": 1.6, "O": -1.3}, "charges_of_unlike_sites_e": {"O1": {"from": -1.33, "to": -1.28}, "O2": -1.31}, "mean_basin_volumes_Å3": {"Y": 12.7, "Mg": 4.4, "Rh": 10.8, "O": 12.8}}, "ground_state": {"method": "r²SCAN", "program": "our DFT code", "energy_above_hull_meV_per_atom": 84, "magnetic_order": "antiferromagnetic"}, "notes_on_the_results": {"notes": ["The remaining notes are on the crystal's structure and ground state.", "Another structure of this formula, one built by analogy with a form of La₂MgRhO₆, in space group P2_1/c, lies 63 meV per atom below the crystal.", "In its magnetic order, a distortion strains the crystal by up to 1.2% and shifts atoms by up to 0.03 Å, which is averaged out in the structure that is given.", "Without a U, the gap in r²SCAN of a compound with moments on an open d shell can be several times too narrow.", "The ground state leaves out spin–orbit coupling, which is strong on Rh, and can change or remove the moments, and with them the order and any gap."]}, "run_times": {"this_property": ["Our DFT code, r²SCAN single point with Bader charges (20 atoms, 400 k-points, spin-polarised): 2.2 min on 16 vCPUs (AMD EPYC)."]}}